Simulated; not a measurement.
{"material": "amorphous Sc₂Ti₂O₇ on Si", "family": "amorphous insulators on silicon, germanium and other cubic channels", "design": {"channel": "Si", "host": "Ti", "guest": "Sc", "share": 0.5, "nitrogen": 0}, "what": "one cell of amorphous Sc₂Ti₂O₇", "formula": "Sc20Ti20O70", "method": "Quenched from the melt with the learned potential PET-MAD, which also gave the vibrations, and relaxed with its cell in r²SCAN (our DFT code). The gap with vibrations is from one snapshot, so its difference from the gap at rest is noisy. A gap is at Γ. It passes over one filled level for every 20 anions, and up to as many empty ones that are spread over fewer than ten atoms. The optical permittivity is from r²SCAN in VASP.", "check_against_measurements": {"summary": "This method failed its check, against internal photoemission from one group on 12 channels and photoemission from seven groups on silicon. Between channels, a change in the insulator's conduction edge over the channel's valence edge was 0.68 eV off (root mean square), where 0.5 was allowed and predicting no change gives 0.70. A change of insulator was 0.69 eV off for electrons, against 0.64, and 0.87 for holes, against 0.92. Without silica, both were about twice as far off as predicting no change. Against internal photoemission, the conduction edges of insulators other than silica lay 0.5 eV too low on silicon, on average, and 0.5 eV too high on germanium. Barriers for holes were 0.7 eV too high on average, and Al₂O₃'s and HfO₂'s on silicon 0.9 to 2.3 eV too high. Nine of the alloy channels weren't compared, SiGe among them. The channel's gap, which the barrier for electrons subtracts, is unchecked, as are the density, the permittivity and the bonds.", "properties": {}}, "caveats": ["By our own rule, a cell is partly crystallised if its cations' strongest Bragg peak is over half a perfect crystal's. Glassy ones have 0.15 to 0.4 of it, and some lie between.", "The hybrid's gaps of these glasses can miss those of real films by about 2 eV either way. Silica's is 9.9 eV against a measured 8.9 (Afanas'ev and Stesmans, 2000)."], "quench_ps": 14.4, "partly_crystallised": false, "density_g_cm3": 3.539, "optical_permittivity_zz": 4.456, "gap_ev": {"r2scan": 3.778, "hse06": 5.0, "dielectric_dependent_pbe0": 5.516, "dielectric_dependent_pbe0_with_vibrations": 5.064}, "cations": {"Sc": {"anions_around": 5.85, "median_bond_angstrom": 2.109}, "Ti": {"anions_around": 5.35, "median_bond_angstrom": 1.912}}, "largest_force_left_ev_angstrom": 0.035, "structure_from_learned_potential": {"lattice_angstrom": [[11.209, 0.0, 0.0], [0.0, 11.209, 0.0], [0.0, 0.0, 11.209]], "sites_fractional": [["O", 0.6868, 0.0613, 0.9815], ["O", 0.3642, 0.7462, 0.8975], ["O", 0.1011, 0.6848, 0.6979], ["O", 0.4218, 0.5552, 0.0535], ["O", 0.7791, 0.8302, 0.0091], ["Sc", 0.1828, 0.2277, 0.6746], ["O", 0.6333, 0.9045, 0.1895], ["O", 0.3193, 0.8116, 0.1583], ["O", 0.8332, 0.4837, 0.4114], ["Ti", 0.197, 0.3675, 0.1845], ["O", 0.1311, 0.9076, 0.9249], ["Sc", 0.9478, 0.8774, 0.9762], ["O", 0.7404, 0.6342, 0.1939], ["O", 0.4184, 0.0254, 0.6625], ["Sc", 0.8069, 0.1131, 0.8617], ["O", 0.8678, 0.7311, 0.605], ["Sc", 0.6779, 0.3299, 0.3116], ["Ti", 0.7047, 0.574, 0.4689], ["Sc", 0.9912, 0.3986, 0.4742], ["Ti", 0.1267, 0.5849, 0.313], ["Sc", 0.9333, 0.627, 0.7591], ["O", 0.5682, 0.3617, 0.6825], ["O", 0.4442, 0.0619, 0.2206], ["Sc", 0.8067, 0.8545, 0.474], ["O", 0.3391, 0.327, 0.0887], ["O", 0.0815, 0.9125, 0.579], ["O", 0.016, 0.8598, 0.1373], ["O", 0.1631, 0.7474, 0.3512], ["O", 0.2686, 0.8521, 0.7325], ["O", 0.5597, 0.0862, 0.4806], ["O", 0.0954, 0.4003, 0.0694], ["Sc", 0.3448, 0.7983, 0.3449], ["O", 0.951, 0.8107, 0.3849], ["O", 0.6761, 0.1354, 0.7154], ["O", 0.8564, 0.5091, 0.0409], ["O", 0.6016, 0.8723, 0.8456], ["Ti", 0.6315, 0.9161, 0.0089], ["Ti", 0.1217, 0.0683, 0.9199], ["Ti", 0.707, 0.099, 0.5585], ["O", 0.9335, 0.1694, 0.7331], ["Ti", 0.0536, 0.5548, 0.0059], ["O", 0.48, 0.6789, 0.2628], ["O", 0.5071, 0.8861, 0.3845], ["O", 0.8706, 0.0296, 0.5454], ["O", 0.8461, 0.4611, 0.6938], ["Ti", 0.4201, 0.4131, 0.6278], ["O", 0.1364, 0.0585, 0.7421], ["Sc", 0.4992, 0.1905, 0.7489], ["Ti", 0.625, 0.7426, 0.2404], ["O", 0.7552, 0.2303, 0.4669], ["O", 0.1838, 0.2358, 0.871], ["O", 0.6751, 0.161, 0.2592], ["O", 0.8873, 0.9445, 0.789], ["Ti", 0.1349, 0.1263, 0.3707], ["Sc", 0.6822, 0.4826, 0.7562], ["O", 0.4914, 0.7936, 0.6553], ["Ti", 0.3249, 0.2205, 0.9519], ["Ti", 0.4865, 0.4142, 0.0293], ["Sc", 0.6667, 0.7724, 0.7091], ["O", 0.02, 0.4901, 0.8558], ["O", 0.2439, 0.0916, 0.0433], ["O", 0.4615, 0.3109, 0.9], ["Ti", 0.5921, 0.0284, 0.3016], ["Ti", 0.3335, 0.9844, 0.1412], ["O", 0.369, 0.5472, 0.6969], ["Ti", 0.0663, 0.8779, 0.2796], ["O", 0.0277, 0.6161, 0.1835], ["O", 0.8168, 0.3474, 0.1991], ["O", 0.0062, 0.0338, 0.3091], ["Ti", 0.7543, 0.3789, 0.0399], ["Sc", 0.339, 0.704, 0.6277], ["O", 0.3895, 0.3992, 0.4737], ["O", 0.7515, 0.6498, 0.82], ["Sc", 0.174, 0.7447, 0.8576], ["O", 0.1996, 0.2285, 0.2679], ["O", 0.3537, 0.6522, 0.4581], ["O", 0.3221, 0.8776, 0.5108], ["Sc", 0.8586, 0.1265, 0.3533], ["Sc", 0.9521, 0.349, 0.7763], ["Ti", 0.9718, 0.0174, 0.6766], ["Sc", 0.4192, 0.5266, 0.3583], ["Sc", 0.0401, 0.7358, 0.5318], ["Sc", 0.4247, 0.9111, 0.8278], ["O", 0.3496, 0.2759, 0.6848], ["O", 0.8123, 0.2932, 0.9136], ["O", 0.1916, 0.6217, 0.9911], ["O", 0.2219, 0.9727, 0.2853], ["Sc", 0.8856, 0.5147, 0.2293], ["O", 0.7452, 0.9881, 0.3739], ["O", 0.9849, 0.707, 0.9184], ["Ti", 0.4107, 0.7216, 0.0474], ["O", 0.0076, 0.2236, 0.4197], ["O", 0.0676, 0.5685, 0.4687], ["O", 0.642, 0.4744, 0.9467], ["O", 0.2074, 0.1172, 0.5239], ["Sc", 0.7372, 0.6544, 0.0034], ["O", 0.971, 0.0742, 0.9669], ["O", 0.4502, 0.9245, 0.0195], ["O", 0.6677, 0.9159, 0.5908], ["O", 0.5989, 0.3663, 0.1397], ["Ti", 0.4989, 0.9307, 0.5459], ["O", 0.4005, 0.0983, 0.8717], ["O", 0.2644, 0.5067, 0.2574], ["Ti", 0.2343, 0.9664, 0.6154], ["O", 0.6428, 0.5959, 0.6173], ["O", 0.6948, 0.7227, 0.4024], ["O", 0.5985, 0.4832, 0.3875], ["O", 0.0524, 0.4266, 0.3012], ["O", 0.5786, 0.7294, 0.0564], ["O", 0.0685, 0.3521, 0.6338]]}, "structure_after_r2scan": {"lattice_angstrom": [[11.111, 0.337, 0.012], [0.337, 11.299, -0.062], [0.012, -0.062, 11.134]], "sites_fractional": [["O", 0.6652, 0.0814, 0.9763], ["O", 0.3759, 0.746, 0.897], ["O", 0.0756, 0.6814, 0.723], ["O", 0.4217, 0.5604, 0.0535], ["O", 0.7799, 0.8575, 0.0063], ["Sc", 0.1984, 0.2114, 0.6711], ["O", 0.6352, 0.9179, 0.1882], ["O", 0.3226, 0.8195, 0.1484], ["O", 0.8627, 0.5096, 0.4325], ["Ti", 0.1978, 0.3596, 0.1961], ["O", 0.1334, 0.8983, 0.9197], ["Sc", 0.9522, 0.8764, 0.9776], ["O", 0.7638, 0.6651, 0.2009], ["O", 0.3954, 0.0141, 0.6566], ["Sc", 0.8029, 0.1147, 0.8679], ["O", 0.8493, 0.7278, 0.6096], ["Sc", 0.6348, 0.3307, 0.3334], ["Ti", 0.7215, 0.5952, 0.4756], ["Sc", 0.0084, 0.4024, 0.483], ["Ti", 0.1343, 0.584, 0.3168], ["Sc", 0.9226, 0.6114, 0.7802], ["O", 0.57, 0.3613, 0.6804], ["O", 0.4288, 0.0626, 0.2248], ["Sc", 0.8084, 0.8704, 0.4714], ["O", 0.3399, 0.3193, 0.0914], ["O", 0.0762, 0.897, 0.5862], ["O", 0.0146, 0.8522, 0.1411], ["O", 0.1749, 0.7412, 0.327], ["O", 0.2729, 0.8235, 0.716], ["O", 0.5462, 0.089, 0.4813], ["O", 0.0988, 0.3947, 0.0774], ["Sc", 0.3493, 0.7971, 0.3324], ["O", 0.959, 0.8056, 0.3957], ["O", 0.6729, 0.1383, 0.7164], ["O", 0.8362, 0.4976, 0.0575], ["O", 0.5998, 0.8865, 0.8407], ["Ti", 0.6248, 0.9344, 0.0041], ["Ti", 0.1172, 0.0626, 0.9166], ["Ti", 0.7021, 0.1032, 0.5548], ["O", 0.9369, 0.1628, 0.7475], ["Ti", 0.0551, 0.5538, 0.0188], ["O", 0.4904, 0.6902, 0.2407], ["O", 0.5104, 0.8867, 0.3779], ["O", 0.865, 0.0305, 0.5594], ["O", 0.8479, 0.4505, 0.7161], ["Ti", 0.4389, 0.4004, 0.5901], ["O", 0.1452, 0.0464, 0.7415], ["Sc", 0.498, 0.2028, 0.7555], ["Ti", 0.6345, 0.7619, 0.2457], ["O", 0.7374, 0.2361, 0.4661], ["O", 0.1654, 0.2366, 0.8628], ["O", 0.6482, 0.17, 0.2539], ["O", 0.8891, 0.9409, 0.7939], ["Ti", 0.1186, 0.1222, 0.3681], ["Sc", 0.6779, 0.4825, 0.7618], ["O", 0.5036, 0.796, 0.6499], ["Ti", 0.3092, 0.2271, 0.949], ["Ti", 0.4776, 0.4131, 0.0285], ["Sc", 0.6765, 0.7753, 0.7085], ["O", 0.0189, 0.4835, 0.8712], ["O", 0.2315, 0.0946, 0.0386], ["O", 0.4313, 0.3198, 0.8881], ["Ti", 0.5814, 0.0387, 0.304], ["Ti", 0.3241, 0.9888, 0.1394], ["O", 0.3719, 0.5316, 0.6572], ["Ti", 0.0623, 0.8762, 0.2839], ["O", 0.0213, 0.6036, 0.1897], ["O", 0.8045, 0.3361, 0.2238], ["O", 0.9892, 0.0356, 0.3094], ["Ti", 0.7476, 0.3701, 0.0546], ["Sc", 0.3705, 0.6965, 0.6038], ["O", 0.4704, 0.3828, 0.4247], ["O", 0.7383, 0.6452, 0.8319], ["Sc", 0.1911, 0.7358, 0.8529], ["O", 0.1972, 0.2178, 0.2718], ["O", 0.3797, 0.6438, 0.4332], ["O", 0.3256, 0.8645, 0.5012], ["Sc", 0.8441, 0.1564, 0.33], ["Sc", 0.9679, 0.336, 0.7948], ["Ti", 0.9722, 0.0123, 0.6822], ["Sc", 0.4489, 0.5314, 0.3157], ["Sc", 0.0274, 0.725, 0.554], ["Sc", 0.4211, 0.9094, 0.8221], ["O", 0.3619, 0.271, 0.6443], ["O", 0.827, 0.2823, 0.9373], ["O", 0.1875, 0.6187, 0.9872], ["O", 0.2102, 0.97, 0.2831], ["Sc", 0.8818, 0.5041, 0.2432], ["O", 0.7438, 0.0102, 0.378], ["O", 0.9492, 0.6913, 0.9495], ["Ti", 0.4301, 0.7269, 0.0494], ["O", 0.9917, 0.2316, 0.413], ["O", 0.0958, 0.5705, 0.4791], ["O", 0.6282, 0.4334, 0.9416], ["O", 0.189, 0.1005, 0.5198], ["Sc", 0.7673, 0.6777, 0.0138], ["O", 0.9693, 0.0665, 0.9764], ["O", 0.4449, 0.9364, 0.0138], ["O", 0.6653, 0.9244, 0.59], ["O", 0.5761, 0.3873, 0.1592], ["Ti", 0.4987, 0.9335, 0.5406], ["O", 0.3889, 0.1069, 0.8618], ["O", 0.2722, 0.4965, 0.2618], ["Ti", 0.2314, 0.9492, 0.6103], ["O", 0.6428, 0.5952, 0.6192], ["O", 0.6986, 0.7432, 0.4082], ["O", 0.6358, 0.5159, 0.3672], ["O", 0.0625, 0.4243, 0.3098], ["O", 0.5937, 0.7419, 0.049], ["O", 0.0764, 0.3376, 0.6398]]}, "run_times": ["r²SCAN and HSE06 on the channel's crystal in our DFT code (8 atoms): 26 s on 16 vCPUs (Intel Xeon).", "melt, quench and vibrations of the glass with PET-MAD, 6 runs (110 atoms): 2,311 to 3,301 s each on 4 vCPUs (AMD EPYC).", "r²SCAN relaxation of the glass in our DFT code, 6 runs (110 atoms): 186 to 826 s each on 16 vCPUs (AMD EPYC, Intel Xeon).", "levels of the glass in our DFT code, once with HSE06 and twice with dielectric-dependent PBE0, 6 runs (110 atoms): 238 to 871 s each on 16 vCPUs (AMD EPYC, Intel Xeon).", "melt and quench of the insulator on the channel with PET-MAD, 10 runs (225 atoms): 1,174 to 2,610 s each on 16 vCPUs (AMD EPYC).", "r²SCAN relaxation of the stack in our DFT code, 10 runs (225 atoms): 157 to 649 s each on 16 vCPUs (AMD EPYC, Intel Xeon)."]}